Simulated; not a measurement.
{"formula": "ScAlN2", "space_group": "Pmc2_1", "property": "electronic permittivity and Born charges", "method": {"name": "HSE06 perturbation theory, with the ions held, on the structure from r²SCAN", "program": "dft", "known_error": "In our tests of HSE06 on 19 crystals without moments, the electronic permittivity was typically 2% from the measured one, and at worst 35% too low."}, "notes": ["The indices and the reflectance, at normal incidence, hold well below the gap and above the vibrations, and the polarisability is by Clausius and Mossotti's relation. A single permittivity is a mean over directions, and the single index and the reflectance follow from the mean electronic permittivity. The principal indices are listed lowest first, and the birefringence is their spread.", "Tensors have x along a and y in the plane of a and b, and a Born tensor is that of the atom at its site's listed position, with a row for each direction of the field. An element's sites are numbered in the structure's order.", "The structure's stability wasn't tested in HSE06.", "The remaining notes are on the crystal's structure and ground state.", "The gap in r²SCAN is typically 20 to 30% too narrow, by our tests."], "values": {"electronic_permittivity": 5.07, "refractive_index": 2.25, "principal_refractive_indices": [2.213, 2.25, 2.288], "birefringence": 0.075, "reflectance_below_the_gap": 0.148, "electronic_polarisability_Å3_per_formula_unit": 6.67, "electronic_permittivity_tensor": [[5.06, 0, 0], [0, 4.9, 0], [0, 0, 5.23]], "born_charges_e": [{"site": "Sc", "mean": 3.1, "tensor": [[3.11, 0, 0], [0, 2.88, 0.19], [0, 0.06, 3.31]]}, {"site": "Al", "mean": 2.73, "tensor": [[2.68, 0, 0], [0, 2.81, 0.17], [0, -0.15, 2.69]]}, {"site": "N1", "mean": -2.88, "tensor": [[-2.58, 0, 0], [0, -2.84, -0.14], [0, 0.13, -3.22]]}, {"site": "N2", "mean": -2.95, "tensor": [[-3.2, 0, 0], [0, -2.86, -0.04], [0, 0.02, -2.78]]}]}, "structure": {"cell": {"a": 3.323, "b": 5.904, "c": 4.952}, "sites": [["Sc", "2a", 0, 0.1755, 0], ["Al", "2b", 0.5, 0.3403, 0.4814], ["N", "2a", 0, 0.1831, 0.5643], ["N", "2b", 0.5, 0.3594, 0.1015]], "relaxed_in": "r²SCAN", "starting_structure": "an ordered model of a disordered alloy, made by putting other elements into a structure from the Materials Project or the Crystallography Open Database and relaxing it with the learned potential PET-OMat"}, "ground_state": {"method": "r²SCAN", "program": "dft", "energy_above_hull_meV_per_atom": 197, "magnetic_order": "none"}, "notes_on_the_results": {"notes": ["The remaining notes are on the crystal's structure and ground state.", "Another structure of this formula, one from the Materials Project in space group Pna2_1, lies 20 meV per atom below the crystal."]}, "run_times": {"this_property": ["HSE06 single point (8 atoms, 24 k-points): 7 s on 16 vCPUs (AMD EPYC).", "HSE06 DFPT permittivity and Born charges with their ground state (8 atoms, 24 k-points, 192-point k-mesh for the field's response in a reduced basis, 24-point k-mesh for the exact exchange in that response): 6.8 min on 16 vCPUs (AMD EPYC).", "Together these used 1.8 vCPU-hours."]}}